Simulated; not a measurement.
{"formula": "Cs2LiCo(CN)6", "space_group": "Fm-3m", "property": "electric field gradients and quadrupole couplings", "method": {"name": "r²SCAN", "program": "dft", "known_error": "In our tests on 74 crystals, 83 quadrupole couplings of various elements lay typically 10% from the measured ones, and within 25% four times in five, though small ones can be far off."}, "notes": ["The gradients are for atoms at rest. Vzz is the tensor's principal value of largest size. A coupling is the size of eQVzz/h, for the isotope's tabulated quadrupole moment Q (Stone, IAEA, INDC(NDS)-0833, 2021).", "The remaining notes are on the crystal's structure and ground state.", "The gap in r²SCAN is typically 20 to 30% too narrow, by our tests.", "r²SCAN puts the magnetic metals Cr, Fe and Co too low in energy beside many of their compounds, so this crystal's energy above the hull may be too high."], "values": {"sites": {"Cs": {"Vzz_1e21_V_per_m2": 0.0}, "Li": {"Vzz_1e21_V_per_m2": 0.0}, "Co": {"Vzz_1e21_V_per_m2": 0.0}, "C": {"Vzz_1e21_V_per_m2": -5.37, "asymmetry": 0.0}, "N": {"Vzz_1e21_V_per_m2": -7.8, "asymmetry": 0.0, "Vzz_axis": "along ⟨100⟩ (towards a neighbouring C)", "isotope": "14N", "quadrupole_coupling_size_MHz": 3.85, "highest_NQR_line_MHz": 2.89}}}, "structure": {"cell": {"a": 10.463}, "sites": [["Cs", "8c", 0.25, 0.25, 0.25], ["Li", "4a", 0, 0, 0], ["Co", "4b", 0.5, 0.5, 0.5], ["C", "24e", 0.3213, 0, 0], ["N", "24e", 0.2103, 0, 0]], "relaxed_in": "r²SCAN", "starting_structure": "a calculated one from the Materials Project"}, "ground_state": {"method": "r²SCAN", "program": "dft", "energy_above_hull_meV_per_atom": 49, "magnetic_order": "none"}, "notes_on_the_results": {"notes": ["Among the atoms of N, Vzz lies along 3 different directions.", "By Löwdin's projections, N's p orbital along the axis of Vzz holds 1.48 electrons, and the two across it 1.16 each on average. These counts move charge from anions to cations, so they compare only between sites with like neighbours, and to about 0.03 electron. In our tests such counts followed large changes of a gradient, but not always those of about 10%."]}, "run_times": {"this_property": ["r²SCAN single point with electric field gradients (16 atoms, 5×5×5 k-mesh): 7 s on 4 vCPUs (AMD EPYC).", "r²SCAN single point (16 atoms, 5×5×5 k-mesh): 10 s on 4 vCPUs (AMD EPYC).", "Together these used 68 vCPU-seconds."]}}